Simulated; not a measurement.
{"formula": "K3MgBr5", "space_group": "I4/mcm", "property": "relaxed structure and formation energy", "method": {"name": "r²SCAN+rVV10", "program": "dft"}, "notes": ["A learned potential took the relaxation's first steps, and DFT finished it. No distortion of lower symmetry was looked for, except any that an order of spins or orbitals brings, so the crystal may be unstable against one.", "The hull is built from a list of measured and predicted phases of these elements, in the same method. Most of those were relaxed by a learned potential and then loosely by DFT, which in a few left the potential's cell as it was.", "A label such as K1 counts that element's sites, in the structure's order.", "The formation energy is relative to bcc K, hcp Mg and solid Br₂.", "Our list of phases has no other structure of this formula, so none was compared.", "The gap of a halide in r²SCAN+rVV10 is typically 25 to 35% too narrow, by our tests."], "structure": {"cell": {"a": 8.71, "c": 15.048}, "sites": [["K", "4a", 0, 0, 0.25], ["K", "8h", 0.1553, 0.6553, 0], ["Mg", "4b", 0, 0.5, 0.25], ["Br", "4c", 0, 0, 0], ["Br", "16l", 0.156, 0.656, 0.3527]], "relaxed_in": "r²SCAN+rVV10", "before_relaxation": {"source": "a calculated one from the Alexandria database", "space_group": "I4/mcm", "cell": {"a": 9.024, "c": 15.419}, "sites": [["K", "4a", 0, 0, 0.25], ["K", "8h", 0.1624, 0.6624, 0], ["Mg", "4b", 0, 0.5, 0.25], ["Br", "4c", 0, 0, 0], ["Br", "16l", 0.1521, 0.6521, 0.3513]]}}, "values": {"formation_energy_eV_per_atom": -1.868, "energy_above_hull_meV_per_atom": 33, "cohesive_energy_eV_per_atom": 3.2, "band_gap_eV": 4.25, "gap_is_direct": false, "least_direct_gap_eV": 4.42, "density_g_per_cm3": 3.15, "volume_Å3_per_atom": 31.72, "magnetic_order": "none", "dimensions_of_bonding": 3, "is_polar": false, "nearest_neighbours_Å": {"Mg–Br": 2.47, "K–Br": 3.21}, "neighbours": {"K1": "10 Br (8 at 3.63 and 2 at 3.76 Å)", "K2": "8 Br (2 at 3.21, 2 at 3.29 and 4 at 3.50 Å)", "Mg": "4 Br at 2.47 Å [MgBr₄ tetrahedron, angles 102 to 113°]", "Br1": "6 K (4 at 3.29 and 2 at 3.76 Å)", "Br2": "1 Mg at 2.47 Å and 5 K (1 at 3.21, 2 at 3.50 and 2 at 3.63 Å)"}, "shortest_distances_of_other_pairs_Å": {"K–K": 3.83}, "lowest_mixture_of_other_formulas": [{"formula": "KMgBr3", "space_group": "Pnma", "share_of_atoms": 0.556, "formation_energy_eV_per_atom": -1.839, "structure_is_from": "Alexandria"}, {"formula": "KBr", "space_group": "Fm-3m", "share_of_atoms": 0.444, "formation_energy_eV_per_atom": -1.979, "structure_is_from": "the Materials Project"}], "energy_above_that_mixture_meV_per_atom": 33}, "notes_on_the_results": {"notes": ["No moments survive from a start with parallel spins.", "The band gap is indirect, from the zone-boundary point k = (0, 0, 1) to Γ. The least direct gap lies at Γ. Here k is in the reciprocal axes of the conventional cell."], "on_the_method": {"known_error": "On compounds with a large volume per atom in our tests, it missed measured formation enthalpies by 0.06 eV per atom and volumes by 1.7% on average. Its competing phases and elements may have used any of our builds. Put on one zero, their energies agreed within 0.13 meV per atom in nine of ten, but about one magnetic run in fifty ended in another state."}}, "run_times": {"relaxation_and_ground_state": ["The learned potential PET-MAD, first guess at the structure, which DFT may not use (18 atoms): 12 s on 4 vCPUs (AMD EPYC).", "r²SCAN+rVV10 single point, 2 runs (18 atoms): 21 s (16 k-points, spin-polarised) and 27 s (75 k-points) on 4 vCPUs (Intel Xeon).", "r²SCAN+rVV10 relaxation (18 atoms, 16 k-points, 6 steps): 12 s on 16 vCPUs (Intel Xeon).", "r²SCAN+rVV10 single point with band energies (18 atoms, 16 k-points, bands at 37 k-points): 8 s on 16 vCPUs (Intel Xeon).", "r²SCAN+rVV10 single point with band energies, 2 runs (18 atoms, 16 k-points): 11 s (bands at 6 k-points) and 21 s (bands at 12 k-points) on 4 vCPUs (Intel Xeon).", "Together these used 11 vCPU-minutes."]}}